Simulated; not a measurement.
{"formula": "Ti5C4N", "space_group": "Immm", "property": "surface energy and work function", "of": {"face": "(0 0 1)", "termination": "half a plane of TiN, with TiC at 1.52 Å beneath it as cut"}, "method": {"name": "r²SCAN on a slab", "program": "dft", "known_error": "In our r²SCAN tests, work functions were 0.2 eV too low on average and up to 0.7 (37 faces of 16 crystals), and five elements' mean surface energies within 21% of measurement; compounds' are untested."}, "notes": ["The surface stress is rough: in our test on one face of a metal, it went from 0.8 to 1.9 N/m with the mesh and the thickness.", "The cut leaves half of one plane on each side, and a face that ends in a whole plane can have very different values.", "The cut breaks 53.4 Ti–Ti (3.04 to 3.08 Å), 15.2 Ti–C (2.15 Å) and 15.2 Ti–N (2.16 Å) bonds per nm², for the two new faces together.", "The slab is bare and stoichiometric. A learned potential (PET-OMat) chose its cut and starting positions, from which r²SCAN relaxed it. A reconstruction may have been missed, and no other thickness was tried."], "values": {"surface_energy_J_per_m2": 2.44, "work_function_eV": 3.12, "tensile_surface_stress_averaged_over_directions_N_per_m": 0.6, "outer_atoms_move_out_from_slab_middle_A": {"Ti": -0.22, "N": -0.14}}, "structure": {"cell": {"a": 3.045, "b": 4.307, "c": 15.236}, "sites": [["Ti", "2a", 0, 0, 0], ["Ti", "4i", 0, 0, 0.1999], ["Ti", "4i", 0, 0, 0.3991], ["C", "4j", 0.5, 0, 0.0992], ["C", "4j", 0.5, 0, 0.3014], ["N", "2d", 0.5, 0, 0.5]], "relaxed_in": "r²SCAN", "starting_structure": "a calculated one from the Alexandria database", "slab": {"atoms": 40, "thickness_A": 15.2, "surface_cell": {"a": 4.31, "b": 6.09, "gamma": 90.0}}}, "ground_state": {"method": "r²SCAN", "program": "dft", "energy_above_hull_meV_per_atom": 0, "magnetic_order": "none"}, "run_times": {"this_property": ["The learned potential PET-OMat, first guess at the structure, which DFT may not use (10 atoms): 9 s on 4 vCPUs (AMD EPYC).", "The learned potential PET-OMat, screening and relaxations of candidate slabs, 3 runs (at most 112 atoms): from 57 s (1 face) to 3.8 min (14 faces) on 16 vCPUs (AMD EPYC), summing to 5.8 min.", "r²SCAN relaxation in a fixed cell, 4 runs (cell with vacuum): from 27 s (40 atoms, 54 k-points, 5 steps) to 66 s (60 atoms, 30 k-points, 5 steps) on 16 vCPUs (AMD EPYC), summing to 3.0 min.", "r²SCAN single point, 8 runs: from 23 s (40 atoms, 117 k-points, cell with vacuum) to 81 s (60 atoms, 63 k-points, cell with vacuum) on 16 vCPUs (AMD EPYC), summing to 5.7 min.", "Together these used 3.9 vCPU-hours.", "These runs were for 4 cuts of its faces together."]}}